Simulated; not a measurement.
{"material": "amorphous La₇₃Hf₂₇ oxynitride with 6% N", "nominal_atomic_percent": {"Hf": 10.44, "La": 28.21, "N": 3.68, "O": 57.67}, "how_its_cells_were_made": "The learned potential PET-MAD-S 1.6 cooled 6 melts of about 99 atoms (starting temperature 4200 to 4500 K) at 93 to 290 K/ps, with its pressure corrected to DFT's, to 45% of their starting temperature, and then to 300 K in a few ps. VASP, in r²SCAN+rVV10 without spin, then relaxed each glass's atoms and volume at 0 K. Springs kept the hot anions from pairing. So fast a quench leaves more disorder than a real glass has, and the composition may really crystallise or unmix.", "cells": 6, "density": {"method": "The volume that VASP's r²SCAN+rVV10 gave after the learned potential's quench.", "known_error": "It was 4% from the measured density (root mean square) in 45 oxide glasses and dense films.", "g_per_cm3": 7.01}, "thermal_conductivity": {"method": "Calculated by the harmonic theory of Allen and Feldman, in r²SCAN+rVV10 without spin, by our plane-wave PAW DFT code. That relaxed each cell's atoms again at its volume, to 0.003 eV/Å, and found its force constants by perturbation theory, at 500 eV and Γ. They were interpolated to 4×4×4 wavevectors, with the long-ranged forces of the Born charges. A mode's diffusivity sums its couplings to the others by the heat flux, and we gave that sum's delta function a Gaussian's standard deviation of 0.83 to 0.88 meV, which is four spacings of the lower half of the modes. The modes have Bose–Einstein statistics, and the structure is frozen at every temperature. Anharmonicity, the long free paths of sound waves, any electrons' heat and a film's interfaces are left out.", "known_error": "It usually reads low, and it failed its check on films. For about 55 bulk oxide glasses at room temperature, it gave a median 0.8 of the measured value, and 0.65 to 1.1 for eight in ten. About a quarter of those were measured as diffusivities, which we multiplied by our own heat capacities. For 19 oxide and nitride films the median was 0.8 too, but that range was 0.5 to 1.6, and it predicted the changes between one laboratory's films no better than assuming none. In–Zn and In–Ga–Zn oxides read 0.45 to 0.75, and no oxide of Hf or Zr could be checked. Other temperatures are nearly unchecked, and the cold values can be much lower still, as Si₃N₄'s was at 100 K.", "numerical_tests": "In tests on three to fourteen oxide cells each, other k-points, a higher cutoff or HSE06 moved the value at 300 K by under 2%. Twice the atoms moved Al₂O₃'s by 2%, and SiO₂'s by −1 ± 8%. VASP's force constants, with our own sum, agreed within 3% in two cells.", "cautions": ["Some of these results are doubtful; see the notes after them."], "at_300_k_w_per_m_k": 0.741, "its_standard_error_over_the_cells": 0.01, "by_cell_at_300_k_w_per_m_k": {"1": 0.707, "2": 0.758, "3": 0.756, "4": 0.765, "5": 0.744, "6": 0.717}, "thermal_diffusivity_at_300_k_mm2_per_s": 0.344, "by_temperature_w_per_m_k": {"100 K": 0.423, "150 K": 0.556, "200 K": 0.645, "250 K": 0.703, "300 K": 0.741, "400 K": 0.786, "500 K": 0.81, "600 K": 0.824}, "notes_on_the_results": {"cautions": ["In cell 2, some interpolated modes away from Γ are imaginary, and are left out."]}}, "minimum_thermal_conductivity": {"method": "Cahill and Pohl's formula, for comparison, with the speeds of sound from Voigt's averages of VASP's r²SCAN+rVV10 elastic constants. For those a learned potential proposed how the ions follow a strain.", "known_error": "For about 75 oxides and nitrides, the value at 300 K was a median 1.0 times the measured one, and 0.7 to 1.6 for eight in ten. Such cells' Young's moduli average about a fifth under the measured ones, so the speeds are probably a tenth low.", "longitudinal_and_transverse_speeds_km_per_s": [4.49, 2.25], "at_300_k_w_per_m_k": 0.73, "at_high_temperature_w_per_m_k": 0.79}, "thermodynamics": {"method": "Our harmonic sums over the same r²SCAN+rVV10 modes of our DFT code, at constant volume.", "known_error": "They weren't checked against measurements. They leave out anharmonicity, expansion, the glass transition and the configurational entropy.", "heat_capacity_j_per_g_k": {"100 K": 0.154, "150 K": 0.216, "200 K": 0.259, "250 K": 0.288, "300 K": 0.308, "400 K": 0.331, "500 K": 0.343, "600 K": 0.351}, "vibrational_entropy_at_300_k_j_per_k_and_mole_of_atoms": 25.2, "zero_point_energy_mev_per_atom": 52.9}, "vibrations": {"method": "Our sums over the same harmonic r²SCAN+rVV10 modes and Allen–Feldman diffusivities of our DFT code, with the cells pooled. A participation ratio is 1 where all atoms share a mode's energy equally.", "known_error": "They weren't checked against measurements. In four cells of various glasses, VASP's wavenumbers agreed within about 5 cm⁻¹ (root mean square). So small a cell describes the lowest band poorly, and overstates a localised mode's participation ratio.", "columns": ["per cent of the modes", "their mean diffusivity in mm²/s", "per cent of the conductivity at 300 K", "their mean participation ratio at Γ", "per cent of the infrared intensity at Γ, by the Born charges of every cell"], "by_wavenumber_per_cm": {"0 to 50": [3.2, 0.706, 7.8, 0.22, 0.3], "50 to 100": [11.7, 0.466, 18.8, 0.28, 1.5], "100 to 150": [13.1, 0.397, 17.7, 0.31, 3.6], "150 to 200": [11.1, 0.31, 11.4, 0.37, 8.1], "200 to 250": [9.7, 0.243, 7.5, 0.37, 15.2], "250 to 300": [9.3, 0.286, 8.1, 0.33, 22.2], "300 to 350": [9.1, 0.312, 8.1, 0.32, 21.7], "350 to 400": [7.4, 0.301, 5.9, 0.31, 8.3], "400 to 450": [6.1, 0.291, 4.4, 0.28, 5.8], "450 to 500": [5.4, 0.308, 3.8, 0.28, 4.7], "500 to 550": [5.1, 0.317, 3.4, 0.27, 3.9], "550 to 600": [3.9, 0.287, 2.2, 0.24, 2.1], "600 to 650": [1.9, 0.215, 0.7, 0.16, 1.0], "650 to 700": [1.9, 0.064, 0.2, 0.11, 0.8], "700 to 750": [0.8, 0.015, 0.0, 0.07, 0.4], "750 to 800": [0.4, 0.011, 0.0, 0.03, 0.4], "800 to 850": [0.1, 0.015, 0.0, 0.02, 0.1]}}, "dielectric_response": {"method": "Perturbation theory in r²SCAN+rVV10 by our DFT code, on a shifted 2×2×2 mesh, with the ions' part from the harmonic modes at Γ. One soft mode can dominate that part in a cell, so these are medians over every cell.", "known_error": "These weren't themselves checked against measurements. In 356 oxide cells both constants were a median 2% above those of a method in VASP, whose static constant erred by about 25% against measured oxides. That one was 1.6 to 1.8 times too high for five of nine films with much La or Zr, and only 0.4 to 0.6 of the four highest measured constants, those of Nb₂O₅, SrTa₂O₆, LaLuO₃ and a bismuth borate.", "electronic_dielectric_constant": 4.46, "static_dielectric_constant": 24.2, "mean_born_charges_e": {"Hf": 4.63, "La": 4.11, "N": -3.13, "O": -2.65}}, "notes_on_the_results": {"remarks": ["1 of the 6 melts showed Bragg peaks at first, and ended amorphous only when cooled again, faster."]}, "run_times": ["r²SCAN+rVV10 relaxation, perturbation theory with a field and Allen–Feldman sums in our DFT code, 6 runs (96 to 101 atoms): 735 to 1,041 s each on 16 vCPUs (AMD EPYC)."]}